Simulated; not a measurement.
{"formula": "Pd2Pt2SeS3", "space_group": "P-4m2", "property": "optical response and colour of a metal", "method": {"name": "r²SCAN", "program": "dft", "known_error": "In our tests on 21 metals, its reflectance near 633 nm missed the measured one by 4 percentage points in the median, but by 19 to 28 in copper, TiN and AuAl₂, and in an earlier test by 38 in VN."}, "notes": ["The spectrum is that of independent particles, without local fields or spin–orbit coupling. The free electrons' damping isn't calculated, but taken as 0.1 eV. The transitions between bands are smeared by 0.1 eV, and their lifetimes, which would smooth peaks and dips, are left out.", "A reflectance is a flat surface's at normal incidence, and the colour is that of its mirror reflection in daylight. They and ε are means over polarisations. The film is free-standing and has that mean ε, and the sunlight is AM1.5G. The sphere is far smaller than the wavelength, and a value for a range is a mean over photon energy."], "caution": "Some of these results are doubtful; see the notes after them.", "values": {"unscreened_plasma_energy_of_free_electrons_eV": null, "polarisation_of_plasmon_and_onset": "none, as they are those of the mean ε", "lowest_plasmon_eV": null, "interband_onset_eV": null, "reflectance_percent": {"450 nm": 44, "550 nm": 42, "633 nm": 44, "650 nm": 45}, "permittivity_at_633_nm": {"ε1": 14, "ε2": 15}, "interband_ε2": {"0.5 eV": 1.7, "0.75 eV": 1.1, "1 eV": 1.2, "1.25 eV": 4.8, "1.5 eV": 7.6, "2 eV": 15, "3 eV": 15, "5 eV": 6.1}, "colour_CIELAB": {"L*": 71, "a*": 3, "b*": -2, "C*": 3}, "sunlight_absorbed_by_an_opaque_piece_percent": 59, "daylight_through_a_10_nm_film_percent": 29, "width_of_hyperbolic_range_eV": 0.0, "absorption_of_a_small_sphere_in_water_um2_per_um3": {"400 to 700 nm": 9.2, "700 to 1350 nm": 1.2}, "mean_interband_ε2_from_800_to_2500_nm": 3.1}, "structure": {"cell": {"a": 3.531, "c": 12.473}, "sites": [["Pd", "2g", 0, 0.5, 0.1338], ["Pt", "2g", 0, 0.5, 0.6215], ["Se", "1a", 0, 0, 0], ["S", "1d", 0, 0, 0.5], ["S", "2e", 0, 0, 0.2573]], "relaxed_in": "r²SCAN", "starting_structure": "a calculated one, made by putting other elements into a structure from the Materials Project or the Crystallography Open Database and relaxing it with the learned potential PET-OMat"}, "ground_state": {"method": "r²SCAN", "program": "dft", "energy_above_hull_meV_per_atom": 20, "magnetic_order": "none"}, "notes_on_the_results": {"notes": ["In this method it is a semimetal, whose few free carriers depend on how the Fermi level is smeared. Their plasma energy comes out about 0.3 eV (0.3 across c and 0.2 along c), which is too rough to count as a value, and the plasmon gets none either.", "Up to 8 eV, the mean ε₂ of the transitions between bands has local peaks of 14 at 2.0 eV and 15 at 2.9 eV. It is already over 1 at 0.3 eV, the lowest energy that is looked at, so no onset is given.", "At 633 nm, depending on the polarisation, it reflects 43% across c and 47% along c, a contrast of 4 points.", "The absorption of a small sphere of it in water has no strong, clear peak between 0.5 and 5 eV, but rises to 42 μm² per μm³ by 5 eV. The sphere's plasmon needs ε₁ near −3.5 and a small ε₂.", "From 5.69 eV to 6.71 eV, ε₁ is negative for one polarisation and positive for another, and that is the widest of several such stretches. But to count as hyperbolic it has to be larger in size than ε₂ in both, and no such range is 0.05 eV wide. Within that stretch it comes nearest at 5.92 eV, where ε is 3.0 + 5.4i across c and −1.6 + 7.7i along c.", "The remaining notes are on the crystal's structure and ground state.", "The ground state's bands, in r²SCAN, touch or overlap only slightly, and that functional can close a real gap.", "Spin–orbit coupling takes the ground state's density of states at the Fermi level from 0.07 to 0.04 per eV per atom."]}, "run_times": {"this_property": ["r²SCAN single point with independent-particle optics (8 atoms, 392 k-points, 120 bands, k·p interpolation between the k-points): 87 s on 4 vCPUs (AMD EPYC)."]}}